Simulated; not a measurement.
{"material": "Al(111) on TaSi₂(0001) (C40 structure)", "family": "metal films on silicides and a germanide", "design": {"metal": "Al(111)", "substrate": "TaSi2(0001)"}, "interface": "Al(111) on TaSi₂(0001) (C40 structure)", "metal_structure": "fcc", "model": "A clean film on a clean face, at 0 K. It is strained to a common cell with at least six of its atoms to a layer, and never to a smaller one or a multiple of that, even where the two lattices match, so it usually meets the face at many different sites. The work of adhesion is the work to part them, or twice the metal's surface energy if that is less. The contact angle follows from it by the Young–Dupré equation.", "method": "r²SCAN+rVV10 with PAW at 450 eV, in the DFT code. The learned potential PET-MAD searched for the face's reconstruction and the film's placing, and DFT relaxed the lowest that it found, with the ceramic's lower half held and the film's outer layers rigid. There is no dipole correction. Each material's crystal and surface energy, and an insulator's band edges, were calculated once beforehand, and aren't among this design's timed runs.", "check_against_measurements": {"summary": "No measurement of wetting was found for these crystals, so the values are unchecked. On insulating oxides and halides, the same method's changes were 0.73 J/m² off, against 0.84 for predicting none.", "properties": {}}, "work_of_adhesion_J_per_m2": 2.06, "work_to_part_J_per_m2": 3.1, "work_to_part_before_sides_relax_J_per_m2": 3.23, "work_to_part_by_PET_MAD_J_per_m2": 2.59, "given_back_as_sides_relax_J_per_m2": {"film": 0.06, "ceramic": 0.07}, "contact_angle_degrees": 0, "metal_surface_energy_J_per_m2": 1.03, "ceramic_surface_energy_mean_of_both_faces_J_per_m2": 2.76, "first_layer_above_highest_ceramic_atom_angstrom": 2.2, "first_layer_to_nearest_ceramic_atom": {"Al–Ta": {"least_angstrom": 2.73, "mean_angstrom": 2.84, "film_atoms": 17, "film_atoms_near_the_least": 15, "near_means_within_angstrom": 0.35}, "Al–Si": {"least_angstrom": 2.52, "mean_angstrom": 2.65, "film_atoms": 17, "film_atoms_near_the_least": 17, "near_means_within_angstrom": 0.35}}, "in_the_top_angstrom_of_a_cell_of_the_bare_face": "2 Si and 1 Ta", "area_angstrom2": 118.1, "film_principal_strains": [0.0629, -0.0519], "angle_as_laid_between_film_shortest_in_plane_bond_and_face_shortest_repeat_degrees": 24.5, "k_mesh": [5, 1, 1], "crystals": ["TaSi₂ is indexed in P6422, with a = 4.767 Å, c = 6.556 Å, as DFT relaxed it. It started from the Crystallography Open Database's entry 1532207, which PET-MAD relaxed first."], "structure_relaxed_by_PET_MAD": {"cell_angstrom": [[2.383, 4.128, 0.0], [-21.45, 12.384, 0.0], [0.0, 0.0, 31.226]], "elements": ["Ta", "Ta", "Ta", "Ta", "Ta", "Ta", "Si", "Si", "Si", "Si", "Si", "Si", "Si", "Si", "Si", "Si", "Si", "Si", "Ta", "Ta", "Ta", "Ta", "Ta", "Ta", "Si", "Si", "Si", "Si", "Si", "Si", "Si", "Si", "Si", "Si", "Si", "Si", "Ta", "Ta", "Ta", "Ta", "Ta", "Ta", "Si", "Si", "Si", "Si", "Si", "Si", "Si", "Si", "Si", "Si", "Si", "Si", "Ta", "Ta", "Ta", "Ta", "Ta", "Ta", "Si", "Si", "Si", "Si", "Si", "Si", "Si", "Si", "Si", "Si", "Si", "Si", "Ta", "Ta", "Ta", "Ta", "Ta", "Ta", "Si", "Si", "Si", "Si", "Si", "Si", "Si", "Si", "Si", "Si", "Si", "Si", "Ta", "Ta", "Ta", "Ta", "Ta", "Ta", "Si", "Si", "Si", "Si", "Si", "Si", "Si", "Si", "Si", "Si", "Si", "Si", "Al", "Al", "Al", "Al", "Al", "Al", "Al", "Al", "Al", "Al", "Al", "Al", "Al", "Al", "Al", "Al", "Al", "Al", "Al", "Al", "Al", "Al", "Al", "Al", "Al", "Al", "Al", "Al", "Al", "Al", "Al", "Al", "Al", "Al", "Al", "Al", "Al", "Al", "Al", "Al", "Al", "Al", "Al", "Al", "Al", "Al", "Al", "Al", "Al", "Al", "Al", "Al", "Al", "Al", "Al", "Al", "Al", "Al", "Al", "Al", "Al", "Al", "Al", "Al", "Al", "Al", "Al", "Al"], "positions_angstrom": [[-11.915, 8.257, 5.676], [-14.298, 12.385, 5.676], [-4.765, 4.129, 5.676], [-7.148, 8.257, 5.676], [-19.065, 12.385, 5.676], [0.001, 4.129, 5.676], [-14.278, 9.668, 5.501], [-16.662, 13.796, 5.501], [-7.128, 5.54, 5.501], [-9.512, 9.668, 5.501], [0.022, 1.412, 5.501], [-2.362, 5.54, 5.501], [-11.935, 10.972, 5.5], [-16.702, 10.972, 5.5], [-4.785, 6.844, 5.5], [-9.552, 6.844, 5.5], [-19.085, 15.1, 5.5], [-2.402, 2.716, 5.5], [-15.491, 10.32, 7.782], [-17.874, 14.448, 7.782], [-8.341, 6.192, 7.782], [-10.724, 10.32, 7.782], [-1.191, 2.064, 7.782], [-3.574, 6.192, 7.782], [-13.039, 11.739, 7.76], [-17.806, 11.739, 7.76], [-5.889, 7.611, 7.76], [-10.656, 7.611, 7.76], [1.261, 3.483, 7.76], [-3.506, 3.483, 7.76], [-13.176, 8.901, 7.76], [-15.56, 13.029, 7.76], [-6.026, 4.773, 7.76], [-8.41, 8.901, 7.76], [-20.326, 13.029, 7.76], [-1.26, 4.773, 7.76], [-13.108, 10.32, 9.962], [-17.875, 10.32, 9.962], [-5.958, 6.192, 9.962], [-10.725, 6.192, 9.962], [1.192, 2.064, 9.962], [-3.575, 2.064, 9.962], [-10.668, 8.911, 9.962], [-15.434, 8.911, 9.962], [-3.518, 4.783, 9.962], [-8.284, 4.783, 9.962], [-17.818, 13.039, 9.962], [-1.134, 0.655, 9.962], [-15.549, 11.729, 9.962], [-20.315, 11.729, 9.962], [-8.399, 7.601, 9.962], [-13.165, 7.601, 9.962], [-1.249, 3.473, 9.962], [-6.015, 3.473, 9.962], [-11.916, 8.262, 12.166], [-14.301, 12.389, 12.161], [-4.771, 4.122, 12.15], [-7.151, 8.252, 12.162], [-19.067, 12.379, 12.148], [-0.003, 4.121, 12.14], [-14.298, 9.576, 12.156], [-16.678, 13.693, 12.148], [-7.147, 5.433, 12.147], [-9.53, 9.571, 12.152], [0.007, 1.302, 12.134], [-2.382, 5.433, 12.136], [-11.92, 11.08, 12.156], [-16.684, 11.074, 12.152], [-4.773, 6.941, 12.144], [-9.534, 6.944, 12.153], [-19.066, 15.193, 12.137], [-2.391, 2.814, 12.133], [-15.495, 10.341, 14.341], [-17.887, 14.447, 14.314], [-8.334, 6.183, 14.332], [-10.714, 10.339, 14.341], [-1.2, 2.049, 14.285], [-3.575, 6.173, 14.306], [-13.045, 11.756, 14.354], [-17.823, 11.734, 14.341], [-5.881, 7.581, 14.348], [-10.649, 7.608, 14.351], [1.246, 3.448, 14.306], [-3.512, 3.447, 14.322], [-13.171, 8.94, 14.354], [-15.565, 13.056, 14.35], [-6.016, 4.77, 14.343], [-8.396, 8.92, 14.347], [-20.334, 13.033, 14.322], [-1.261, 4.78, 14.314], [-13.108, 10.373, 16.526], [-17.93, 10.348, 16.522], [-5.909, 6.141, 16.536], [-10.689, 6.196, 16.535], [-20.317, 14.439, 16.479], [-3.542, 2.027, 16.497], [-10.779, 8.953, 16.524], [-13.159, 13.105, 16.566], [-3.531, 4.735, 16.519], [-5.953, 8.892, 16.549], [-17.955, 13.061, 16.549], [1.165, 4.742, 16.492], [-15.516, 11.766, 16.576], [-20.32, 11.739, 16.544], [-8.224, 7.574, 16.511], [-13.053, 7.633, 16.567], [-1.18, 3.461, 16.499], [-5.874, 3.413, 16.525], [-20.246, 18.521, 18.669], [-17.682, 19.923, 18.849], [-17.509, 17.246, 18.845], [-23.07, 19.775, 18.863], [-20.502, 21.228, 18.845], [-25.803, 20.988, 18.74], [-23.207, 22.46, 18.766], [-28.438, 22.13, 18.898], [-25.903, 23.624, 18.89], [-31.032, 23.253, 18.907], [-28.546, 24.759, 18.641], [-31.25, 28.531, 18.741], [-31.164, 25.892, 18.878], [-33.828, 29.772, 18.845], [-33.747, 27.073, 18.821], [-36.439, 31.042, 18.749], [-36.314, 28.337, 18.796], [-19.468, 19.861, 21.052], [-19.314, 17.192, 21.079], [-16.772, 18.628, 21.14], [-22.168, 21.087, 21.096], [-21.988, 18.414, 21.139], [-24.845, 22.273, 21.141], [-24.723, 19.622, 21.074], [-27.536, 23.464, 21.109], [-24.98, 24.937, 21.125], [-30.16, 24.648, 21.126], [-27.68, 26.104, 21.169], [-32.844, 25.836, 21.147], [-30.339, 27.304, 21.122], [-35.459, 27.075, 21.126], [-32.951, 28.52, 21.121], [-38.089, 28.319, 21.099], [-35.593, 29.762, 21.113], [-18.637, 21.209, 23.422], [-18.497, 18.538, 23.422], [-18.357, 15.867, 23.422], [-21.301, 22.423, 23.422], [-21.16, 19.752, 23.422], [-23.964, 23.637, 23.422], [-23.824, 20.966, 23.422], [-26.628, 24.851, 23.422], [-26.488, 22.18, 23.422], [-29.292, 26.065, 23.422], [-29.152, 23.394, 23.422], [-31.955, 27.279, 23.422], [-31.815, 24.608, 23.422], [-34.619, 28.494, 23.422], [-34.479, 25.822, 23.422], [-37.283, 29.708, 23.422], [-37.143, 27.036, 23.422], [-20.226, 18.457, 25.726], [-17.702, 19.914, 25.726], [-17.562, 17.243, 25.726], [-22.89, 19.671, 25.726], [-20.366, 21.128, 25.726], [-25.553, 20.885, 25.726], [-23.03, 22.342, 25.726], [-28.217, 22.099, 25.726], [-25.693, 23.556, 25.726], [-30.881, 23.313, 25.726], [-28.357, 24.77, 25.726], [-31.161, 28.655, 25.726], [-31.021, 25.984, 25.726], [-33.825, 29.869, 25.726], [-33.684, 27.198, 25.726], [-36.488, 31.084, 25.726], [-36.348, 28.412, 25.726]]}, "structure_relaxed_by_DFT": {"cell_angstrom": [[2.383, 4.128, 0.0], [-21.45, 12.384, 0.0], [0.0, 0.0, 31.226]], "elements": ["Ta", "Ta", "Ta", "Ta", "Ta", "Ta", "Si", "Si", "Si", "Si", "Si", "Si", "Si", "Si", "Si", "Si", "Si", "Si", "Ta", "Ta", "Ta", "Ta", "Ta", "Ta", "Si", "Si", "Si", "Si", "Si", "Si", "Si", "Si", "Si", "Si", "Si", "Si", "Ta", "Ta", "Ta", "Ta", "Ta", "Ta", "Si", "Si", "Si", "Si", "Si", "Si", "Si", "Si", "Si", "Si", "Si", "Si", "Ta", "Ta", "Ta", "Ta", "Ta", "Ta", "Si", "Si", "Si", "Si", "Si", "Si", "Si", "Si", "Si", "Si", "Si", "Si", "Ta", "Ta", "Ta", "Ta", "Ta", "Ta", "Si", "Si", "Si", "Si", "Si", "Si", "Si", "Si", "Si", "Si", "Si", "Si", "Ta", "Ta", "Ta", "Ta", "Ta", "Ta", "Si", "Si", "Si", "Si", "Si", "Si", "Si", "Si", "Si", "Si", "Si", "Si", "Al", "Al", "Al", "Al", "Al", "Al", "Al", "Al", "Al", "Al", "Al", "Al", "Al", "Al", "Al", "Al", "Al", "Al", "Al", "Al", "Al", "Al", "Al", "Al", "Al", "Al", "Al", "Al", "Al", "Al", "Al", "Al", "Al", "Al", "Al", "Al", "Al", "Al", "Al", "Al", "Al", "Al", "Al", "Al", "Al", "Al", "Al", "Al", "Al", "Al", "Al", "Al", "Al", "Al", "Al", "Al", "Al", "Al", "Al", "Al", "Al", "Al", "Al", "Al", "Al", "Al", "Al", "Al"], "positions_angstrom": [[-11.915, 8.257, 5.676], [-14.298, 12.385, 5.676], [-4.765, 4.129, 5.676], [-7.148, 8.257, 5.676], [-19.065, 12.385, 5.676], [0.001, 4.129, 5.676], [-14.278, 9.668, 5.501], [-16.662, 13.796, 5.501], [-7.128, 5.54, 5.501], [-9.512, 9.668, 5.501], [0.022, 1.412, 5.501], [-2.362, 5.54, 5.501], [-11.935, 10.972, 5.5], [-16.702, 10.972, 5.5], [-4.785, 6.844, 5.5], [-9.552, 6.844, 5.5], [-19.085, 15.1, 5.5], [-2.402, 2.716, 5.5], [-15.491, 10.32, 7.782], [-17.874, 14.448, 7.782], [-8.341, 6.192, 7.782], [-10.724, 10.32, 7.782], [-1.191, 2.064, 7.782], [-3.574, 6.192, 7.782], [-13.039, 11.739, 7.76], [-17.806, 11.739, 7.76], [-5.889, 7.611, 7.76], [-10.656, 7.611, 7.76], [1.261, 3.483, 7.76], [-3.506, 3.483, 7.76], [-13.176, 8.901, 7.76], [-15.56, 13.029, 7.76], [-6.026, 4.773, 7.76], [-8.41, 8.901, 7.76], [-20.326, 13.029, 7.76], [-1.26, 4.773, 7.76], [-13.108, 10.32, 9.962], [-17.875, 10.32, 9.962], [-5.958, 6.192, 9.962], [-10.725, 6.192, 9.962], [1.192, 2.064, 9.962], [-3.575, 2.064, 9.962], [-10.668, 8.911, 9.962], [-15.434, 8.911, 9.962], [-3.518, 4.783, 9.962], [-8.284, 4.783, 9.962], [-17.818, 13.039, 9.962], [-1.134, 0.655, 9.962], [-15.549, 11.729, 9.962], [-20.315, 11.729, 9.962], [-8.399, 7.601, 9.962], [-13.165, 7.601, 9.962], [-1.249, 3.473, 9.962], [-6.015, 3.473, 9.962], [-11.915, 8.267, 12.16], [-14.303, 12.394, 12.154], [-4.766, 4.128, 12.144], [-7.147, 8.26, 12.157], [-19.069, 12.382, 12.142], [-0.002, 4.124, 12.135], [-14.303, 9.579, 12.161], [-16.687, 13.698, 12.155], [-7.146, 5.439, 12.155], [-9.53, 9.573, 12.16], [-0.003, 1.304, 12.142], [-2.387, 5.436, 12.144], [-11.92, 11.086, 12.16], [-16.687, 11.079, 12.157], [-4.765, 6.947, 12.154], [-9.532, 6.953, 12.158], [-19.065, 15.199, 12.144], [-2.384, 2.819, 12.142], [-15.498, 10.345, 14.351], [-17.892, 14.451, 14.334], [-8.328, 6.196, 14.345], [-10.719, 10.348, 14.349], [-1.199, 2.055, 14.31], [-3.566, 6.182, 14.332], [-13.044, 11.762, 14.361], [-17.822, 11.743, 14.346], [-5.88, 7.604, 14.354], [-10.651, 7.62, 14.363], [1.247, 3.455, 14.316], [-3.508, 3.46, 14.328], [-13.176, 8.935, 14.36], [-15.568, 13.052, 14.35], [-6.013, 4.774, 14.346], [-8.395, 8.925, 14.362], [-20.337, 13.033, 14.327], [-1.26, 4.781, 14.319], [-13.125, 10.374, 16.52], [-17.944, 10.352, 16.503], [-5.888, 6.168, 16.514], [-10.687, 6.217, 16.535], [-20.326, 14.437, 16.483], [-3.534, 2.037, 16.495], [-10.799, 8.971, 16.549], [-13.189, 13.114, 16.586], [-3.532, 4.732, 16.563], [-5.956, 8.913, 16.587], [-17.966, 13.061, 16.582], [1.156, 4.724, 16.519], [-15.52, 11.766, 16.61], [-20.32, 11.744, 16.576], [-8.197, 7.585, 16.541], [-13.042, 7.63, 16.594], [-1.178, 3.489, 16.524], [-5.855, 3.44, 16.551], [-20.218, 18.531, 18.639], [-17.647, 19.939, 18.857], [-17.507, 17.243, 18.862], [-23.047, 19.795, 18.884], [-20.482, 21.23, 18.868], [-25.772, 21.016, 18.729], [-23.176, 22.482, 18.752], [-28.413, 22.144, 18.896], [-25.933, 23.652, 18.884], [-31.066, 23.282, 18.903], [-28.536, 24.779, 18.604], [-31.248, 28.566, 18.715], [-31.147, 25.919, 18.884], [-33.837, 29.794, 18.852], [-33.755, 27.109, 18.836], [-36.453, 31.045, 18.748], [-36.334, 28.339, 18.803], [-19.446, 19.871, 21.075], [-19.303, 17.2, 21.11], [-16.763, 18.64, 21.136], [-22.15, 21.096, 21.125], [-21.972, 18.423, 21.142], [-24.827, 22.28, 21.138], [-24.718, 19.635, 21.079], [-27.532, 23.466, 21.123], [-24.982, 24.935, 21.137], [-30.157, 24.652, 21.139], [-27.658, 26.104, 21.162], [-32.826, 25.845, 21.15], [-30.316, 27.314, 21.136], [-35.442, 27.088, 21.127], [-32.938, 28.538, 21.145], [-38.082, 28.329, 21.138], [-35.589, 29.77, 21.127], [-18.641, 21.183, 23.435], [-18.501, 18.512, 23.435], [-18.361, 15.841, 23.435], [-21.305, 22.397, 23.435], [-21.165, 19.726, 23.435], [-23.969, 23.611, 23.435], [-23.828, 20.94, 23.435], [-26.632, 24.826, 23.435], [-26.492, 22.154, 23.435], [-29.296, 26.04, 23.435], [-29.156, 23.369, 23.435], [-31.96, 27.254, 23.435], [-31.82, 24.583, 23.435], [-34.623, 28.468, 23.435], [-34.483, 25.797, 23.435], [-37.287, 29.682, 23.435], [-37.147, 27.011, 23.435], [-20.23, 18.431, 25.739], [-17.707, 19.888, 25.739], [-17.566, 17.217, 25.739], [-22.894, 19.645, 25.739], [-20.37, 21.102, 25.739], [-25.558, 20.859, 25.739], [-23.034, 22.316, 25.739], [-28.221, 22.074, 25.739], [-25.698, 23.53, 25.739], [-30.885, 23.288, 25.739], [-28.361, 24.744, 25.739], [-31.165, 28.63, 25.739], [-31.025, 25.959, 25.739], [-33.829, 29.844, 25.739], [-33.689, 27.173, 25.739], [-36.493, 31.058, 25.739], [-36.352, 28.387, 25.739]]}, "work_of_adhesion_is_capped": "The calculated work to part is larger than the metal's own work of cohesion, so the work of adhesion is the latter. The work to part is the interface's, and a margin of under about 0.1 J/m² doesn't settle which would break first.", "run_times": ["search of a film's placings with PET-MAD (176 atoms): 124 s on 16 vCPUs (AMD EPYC).", "r²SCAN+rVV10 relaxation of a slab, 5 runs (68 to 176 atoms): 47 to 207 s each on 16 vCPUs (AMD EPYC)."]}